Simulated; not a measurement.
{"formula": "NaGe3P3", "space_group": "Pmc2_1", "property": "refractive index and optical absorption", "method": {"name": "r²SCAN by independent particles, moved to HSE06's gap, without excitons, local fields, phonons or spin–orbit coupling", "program": "dft", "known_error": "In our tests on 54 crystals with direct gaps over 1.2 eV, it missed the refractive index measured below the gap by 3% on average, while Abbe numbers were about a quarter too high, and absorption near the edge was often only half the measured."}, "notes": ["The onsets share the error of HSE06's gap. In our tests on 150 semiconductors to which it gave 1 to 4 eV, HSE06 missed the measured gap by 0.3 eV on average, and was up to about 1 eV too narrow in ionic ones.", "Coordinates of k are in the reciprocal axes of the conventional cell.", "The remaining notes are on the crystal's structure and ground state.", "The gap in r²SCAN is typically 20 to 30% too narrow, by our tests."], "caution": "Some of these results are doubtful; see the notes after them.", "structure": {"cell": {"a": 3.63, "b": 8.412, "c": 10.444}, "sites": [["Na", "2a", 0, 0.1345, 0], ["Ge", "2a", 0, 0.2053, 0.2854], ["Ge", "2a", 0, 0.502, 0.8508], ["Ge", "2b", 0.5, 0.317, 0.5853], ["P", "2a", 0, 0.2725, 0.7209], ["P", "2b", 0.5, 0.129, 0.4226], ["P", "2b", 0.5, 0.434, 0.9875]], "relaxed_in": "r²SCAN", "starting_structure": "a measured one from the Crystallography Open Database"}, "values": {"refractive_index_at_long_wavelengths": 3.0, "electronic_permittivity": 9.03, "refractive_index_at_589_nm": 3.44, "refractive_index_at_589_nm_by_polarisation": {"along a": 3.49, "along b": 3.33, "along c": 3.49}, "birefringence_at_long_wavelengths": 0.177, "birefringence_at_589_nm": 0.157, "abbe_number": null, "onset_of_direct_absorption_at_1_per_μm_eV": 2.21, "onset_above_band_gap_eV": 0.41, "onset_of_direct_absorption_at_10_per_μm_eV": 2.87, "direct_absorption_at_589_nm_per_μm": 0.25, "efficiency_of_an_ideal_solar_cell_0.5_μm_thick_by_direct_absorption_percent": 14.5}, "measured": ["The measured optical gap is 2.06 eV, at an unstated temperature, by diffuse reflectance, taken here to be of the form with space group Pmc2_1 (Feng et al., Dalton Transactions, 2012).", "A measured optical gap includes the effect of vibrations, which usually narrow it, by as much as 1 eV in the widest gaps. The exciton's binding lowers it too, and only some calculations include that. It can lie above a calculated one where the gap is indirect or forbidden, or where it is read from a Tauc plot, which depends on the kind of transition that is assumed."], "ground_state": {"method": "r²SCAN", "program": "dft", "energy_above_hull_meV_per_atom": 0, "magnetic_order": "none"}, "notes_on_the_results": {"notes": ["Every transition is moved up by 0.37 eV, which makes the least direct gap 2.07 eV, as in HSE06. The band gap in HSE06 is 1.80 eV, and without phonons nothing is absorbed between the two.", "The transition across r²SCAN's least direct gap, at a point near k = (0, 0, 0.44), is weak: its Kane energy 2|p|²/m is 0.12 eV, as a mean over polarisations (0.00 along a, 0.16 along b and 0.21 along c). Several states lie at each end, and the Kane energy is summed over those at one end. The first transition at that point whose mean Kane energy is 1 eV or more lies 0.84 eV higher.", "Some polarisation reaches 1 per μm at 2.16 eV, and at 2.69 eV all of them do, a spread of 0.53 eV. By axis, it is first reached at 2.69 eV along a, 2.19 eV along b and 2.16 eV along c.", "Up to 9 eV, the mean ε₂, smoothed, has a peak of 18 at 4.5 eV.", "Light of 589 nm lies above the direct gap, so the index there is the real part of a complex one, which we haven't tested and which can change fast with the wavelength. The mean index rises by 0.3754 from 656 to 486 nm, for an Abbe number of 6.5, which doesn't count, since the crystal absorbs at or near those wavelengths.", "Sunlight (AM1.5G) offers 19.6 mA/cm² above the band gap of 1.80 eV, of which a film 500 nm thick on a mirror, with no reflection at its front, absorbs 10.6 by direct transitions. With only the radiative loss of a perfect absorber with that gap, a film's efficiency would be 14.5%."]}, "run_times": {"this_property": ["HSE06 single point with band energies (14 atoms, 48 k-points, bands at 2 k-points): 24 s on 16 vCPUs (AMD EPYC).", "r²SCAN single point with independent-particle optics, 2 runs (14 atoms, 60 k-points): 80 s (1 k-point for the optics, 24 empty bands) and 17 min (60 empty bands) on 4 vCPUs (Intel Xeon).", "Together these used 80 vCPU-minutes."]}}